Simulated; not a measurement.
{"formula": "RbBiSe2", "space_group": "R-3m", "property": "relaxed structure and formation energy", "method": {"name": "r²SCAN+rVV10", "program": "dft", "known_error": "On compounds with a large volume per atom in our tests, it missed measured formation enthalpies by 0.06 eV per atom and volumes by 1.7% on average. Its competing phases and elements may have used any of our builds. Put on one zero, their energies agreed within 0.13 meV per atom in nine of ten, but about one magnetic run in fifty ended in another state."}, "notes": ["A learned potential took the relaxation's first steps, and DFT finished it. No distortion of lower symmetry was looked for, except any that an order of spins or orbitals brings, so the crystal may be unstable against one.", "The values with spin–orbit coupling rest on a further run, with no atom moved. All the others leave it out. In our tests on four compounds of Pb, formation energies lay 0.12 eV per atom below measured enthalpies on average without the coupling, and 0.03 below with it.", "The hull is built from a list of measured and predicted phases of these elements, in the same method. Most of those were relaxed by a learned potential and then loosely by DFT, which in a few left the potential's cell as it was.", "Without spin–orbit coupling, which lowers free atoms of Tl, Pb, Bi and Po, the cohesive energy is too high.", "The formation energy is relative to bcc Rb, rhombohedral Bi and trigonal Se.", "Our list of phases has no other structure of this formula, so none was compared.", "Without spin–orbit coupling, the gap in r²SCAN+rVV10 of a compound of Pb, Bi or Po can be far wider than the real one, as it is in PbTe and Bi₂Te₃.", "With spin–orbit coupling a gap in r²SCAN+rVV10 is usually too narrow, so it needn't be nearer the real one than the gap without."], "values": {"formation_energy_eV_per_atom": -0.917, "energy_above_hull_meV_per_atom": 0, "cohesive_energy_eV_per_atom": 3.11, "band_gap_eV": 1.42, "gap_is_direct": false, "least_direct_gap_eV": 1.79, "density_g_per_cm3": 5.94, "volume_Å3_per_atom": 31.63, "magnetic_order": "none", "formation_energy_with_spin_orbit_eV_per_atom": -0.84, "band_gap_with_spin_orbit_eV": 0.92, "least_direct_gap_with_spin_orbit_eV": 1.24, "dimensions_of_bonding": 3, "is_polar": false, "nearest_neighbours_Å": {"Bi–Se": 2.97, "Rb–Se": 3.41}, "neighbours": {"Rb": "6 Se at 3.41 Å [RbSe₆ octahedron, angles 78 to 102°]", "Bi": "6 Se at 2.97 Å [BiSe₆ octahedron]", "Se": "3 Bi at 2.97 Å and 3 Rb at 3.41 Å"}, "lowest_mixture_of_other_formulas": [{"formula": "Rb2Bi4Se7", "space_group": "P2_1/m", "share_of_atoms": 0.65, "formation_energy_eV_per_atom": -0.74, "structure_is_from": "the Materials Project"}, {"formula": "Rb3BiSe3", "space_group": "P2_13", "share_of_atoms": 0.35, "formation_energy_eV_per_atom": -1.121, "structure_is_from": "the Materials Project"}], "energy_above_that_mixture_meV_per_atom": -43}, "structure": {"cell": {"a": 4.283, "c": 23.887}, "sites": [["Rb", "3a", 0, 0, 0], ["Bi", "3b", 0, 0, 0.5], ["Se", "6c", 0, 0, 0.2352]], "relaxed_in": "r²SCAN+rVV10", "before_relaxation": {"source": "a calculated one, made by putting other elements into a structure from the Materials Project or the Crystallography Open Database and relaxing it with the learned potential PET-OMat", "space_group": "R-3m", "cell": {"a": 4.354, "c": 24.162}, "sites": [["Rb", "3a", 0, 0, 0], ["Bi", "3b", 0, 0, 0.5], ["Se", "6c", 0, 0, 0.2345]]}}, "notes_on_the_results": {"notes": ["Through its 6 Se, Bi shares edges with 6 Bi. That count leaves out Rb.", "The relaxed crystal is itself among the listed phases, one built by analogy with a form of KBiSe₂.", "No moments survive from a start with parallel spins.", "The band gap is indirect, from a point near k = (0.03, 0.18, 0.44) to the zone-boundary point k = (0, 0, 1.5). The least direct gap lies at the zone-boundary point k = (0, 0, 1.5). Here k is in the reciprocal axes of the conventional cell."]}, "run_times": {"relaxation_and_ground_state": ["The learned potential PET-MAD, first guess at the structure, which DFT may not use (4 atoms): 10 s on 4 vCPUs (AMD EPYC).", "r²SCAN+rVV10 single point, 3 runs (4 atoms): from 4 s (49 k-points) to 11 s (392 k-points) on 4 vCPUs, summing to 20 s.", "r²SCAN+rVV10 relaxation (4 atoms, 81 k-points, 5 steps): 6 s on 4 vCPUs (Intel Xeon 6975P-C).", "r²SCAN+rVV10 single point with band energies, 4 runs (4 atoms, 81 k-points): from 3 s (bands at 15 k-points) to 7 s (bands at 22 k-points) on 4 vCPUs, summing to 21 s.", "r²SCAN+rVV10+SOC single point with band energies, 2 runs (4 atoms, 49 k-points): 5 s (bands at 10 k-points) and 8 s (with a search for the band edges over many further k-points) on 4 vCPUs.", "Together these used 4.7 vCPU-minutes."]}}